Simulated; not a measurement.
{"formula": "CdIn4Sb4S", "space_group": "R3m", "property": "optical response and colour of a metal", "method": {"name": "r²SCAN+rVV10", "program": "dft", "known_error": "In our tests on 21 metals, its reflectance near 633 nm missed the measured one by 4 percentage points in the median, but by 19 to 28 in copper, TiN and AuAl₂, and in an earlier test by 38 in VN."}, "notes": ["The spectrum is that of independent particles, without local fields or spin–orbit coupling. The free electrons' damping isn't calculated, but taken as 0.1 eV. The transitions between bands are smeared by 0.1 eV, and their lifetimes, which would smooth peaks and dips, are left out.", "A reflectance is a flat surface's at normal incidence, and the colour is that of its mirror reflection in daylight. They and ε are means over polarisations. The film is free-standing and has that mean ε, and the sunlight is AM1.5G. The sphere is far smaller than the wavelength, and a value for a range is a mean over photon energy. The dip is the lowest clear local minimum from 390 to 750 nm, and its place is only rough."], "caution": "Some of these results are doubtful; see the notes after them.", "structure": {"cell": {"a": 4.547, "c": 55.059}, "sites": [["Cd", "3a", 0, 0, 0], ["In", "3a", 0, 0, 0.1965], ["In", "3a", 0, 0, 0.3922], ["In", "3a", 0, 0, 0.5988], ["In", "3a", 0, 0, 0.7942], ["Sb", "3a", 0, 0, 0.1451], ["Sb", "3a", 0, 0, 0.5474], ["Sb", "3a", 0, 0, 0.7428], ["Sb", "3a", 0, 0, 0.9496], ["S", "3a", 0, 0, 0.3467]], "relaxed_in": "r²SCAN+rVV10", "starting_structure": "a calculated one, made by putting other elements into a structure from the Materials Project or the Crystallography Open Database and relaxing it with the learned potential PET-OMat"}, "values": {"unscreened_plasma_energy_of_free_electrons_eV": null, "polarisation_of_plasmon_and_onset": "none, as they are those of the mean ε", "lowest_plasmon_eV": null, "interband_onset_eV": null, "reflectance_percent": {"450 nm": 36, "550 nm": 40, "633 nm": 42, "650 nm": 41}, "permittivity_at_633_nm": {"ε1": 17, "ε2": 9.8}, "dip_in_reflectance": {"wavelength_nm": 450, "reflectance_percent": 36}, "interband_ε2": {"0.5 eV": 1.9, "0.75 eV": 1.7, "1 eV": 2.1, "1.25 eV": 2.6, "1.5 eV": 3.9, "2 eV": 11, "3 eV": 9.9, "5 eV": 9.3}, "colour_CIELAB": {"L*": 70, "a*": 0, "b*": 5, "C*": 5}, "sunlight_absorbed_by_an_opaque_piece_percent": 63, "daylight_through_a_10_nm_film_percent": 33, "width_of_hyperbolic_range_eV": 0.0, "absorption_of_a_small_sphere_in_water_um2_per_um3": {"400 to 700 nm": 8.5, "700 to 1350 nm": 1.4}, "mean_interband_ε2_from_800_to_2500_nm": 2.3}, "ground_state": {"method": "r²SCAN+rVV10", "program": "dft", "energy_above_hull_meV_per_atom": 36, "magnetic_order": "none"}, "notes_on_the_results": {"notes": ["In this method it is a semimetal, whose few free carriers depend on how the Fermi level is smeared. Their plasma energy comes out about 0.1 eV, which is too rough to count as a value, and the plasmon gets none either.", "Up to 8 eV, the mean ε₂ of the transitions between bands has local peaks of 13 at 2.2 eV and 18 at 3.8 eV. It is already over 1 at 0.3 eV, the lowest energy that is looked at, so no onset is given.", "At 633 nm, depending on the polarisation, it reflects 42% across c and 40% along c, a contrast of 2 points.", "The absorption of a small sphere of it in water has no strong, clear peak between 0.5 and 5 eV, but rises to 57 μm² per μm³ by 5 eV. The sphere's plasmon needs ε₁ near −3.5 and a small ε₂.", "From 3.99 eV to 4.17 eV, ε₁ is negative for one polarisation and positive for another. But to count as hyperbolic it has to be larger in size than ε₂ in both, and no such range is 0.05 eV wide. Within that stretch it comes nearest at 4.13 eV, where ε is −0.97 + 15i across c and 1.2 + 18i along c.", "The remaining notes are on the crystal's structure and ground state.", "The ground state's bands, in r²SCAN+rVV10, touch or overlap only slightly, and that functional can close a real gap."]}, "run_times": {"this_property": ["r²SCAN+rVV10 single point with independent-particle optics (10 atoms, 200 k-points, 88 empty bands): 50 min on 4 vCPUs (AMD EPYC)."]}}